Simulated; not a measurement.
{"formula": "NaBaNiH3", "space_group": "P6_3/mmc", "property": "relaxed structure and formation energy", "method": {"name": "r²SCAN", "program": "dft", "known_error": "On compounds other than oxides and halides in our tests, it missed measured formation enthalpies by 0.06 eV per atom and volumes by 1.6% on average. Its competing phases and elements may have used any of our builds. Put on one zero, their energies agreed within 0.13 meV per atom in nine of ten, but about one magnetic run in fifty ended in another state."}, "notes": ["A learned potential took the relaxation's first steps, and DFT finished it. No distortion of lower symmetry was looked for, except any that an order of spins or orbitals brings, so the crystal may be unstable against one.", "The hull is built from a list of measured and predicted phases of these elements, in the same method. Most of those were relaxed by a learned potential and then loosely by DFT, which in a few left the potential's cell as it was.", "In our tests the cohesive energies of 22 transition metals missed by 0.4 eV per atom on average, and a compound carries its elements' errors in proportion.", "The formation energy leaves out zero-point energy, which matters with so much hydrogen.", "Our list of phases has no other structure of this formula, so none was compared.", "The gap in r²SCAN is typically 20 to 30% too narrow, by our tests."], "values": {"formation_energy_eV_per_atom": -0.372, "energy_above_hull_meV_per_atom": 43, "cohesive_energy_eV_per_atom": 2.83, "band_gap_eV": 1.28, "gap_is_direct": false, "least_direct_gap_eV": 1.62, "density_g_per_cm3": 4.26, "volume_Å3_per_atom": 14.42, "magnetic_order": "none", "dimensions_of_bonding": 3, "is_polar": false, "nearest_neighbours_Å": {"Ni–H": 1.58, "Na–H": 2.32, "Ba–Ni": 2.87}, "neighbours": {"Na": "6 H at 2.32 Å [NaH₆ octahedron, angles 86 to 94°]", "Ba": "2 Ni at 2.87 Å (Ni–Ba–Ni 180°) and 12 H (6 at 2.95 and 6 at 3.28 Å) [distorted BaH₁₂ anticuboctahedron]", "Ni": "3 H at 1.58 Å and 2 Ba at 2.87 Å (Ba–Ni–Ba 180°) [NiH₃ trigonal plane]", "H": "1 Ni at 1.58 Å, 2 Na at 2.32 Å and 4 Ba (2 at 2.95 and 2 at 3.28 Å)"}, "shortest_distances_of_other_pairs_Å": {"Na–Na": 2.87, "Na–Ba": 3.69, "Na–Ni": 3.69}, "lowest_mixture_of_other_formulas": [{"formula": "BaH2", "space_group": "Pnma", "share_of_atoms": 0.5, "formation_energy_eV_per_atom": -0.637, "structure_is_from": "the Materials Project"}, {"formula": "NaH", "space_group": "Fm-3m", "share_of_atoms": 0.333, "formation_energy_eV_per_atom": -0.288, "structure_is_from": "the Materials Project"}, {"formula": "Ni", "share_of_atoms": 0.167}], "energy_above_that_mixture_meV_per_atom": 43}, "structure": {"cell": {"a": 5.894, "c": 5.75}, "sites": [["Na", "2a", 0, 0, 0], ["Ba", "2c", "1/3", "2/3", 0.25], ["Ni", "2d", "1/3", "2/3", 0.75], ["H", "6h", 0.8212, 0.6424, 0.25]], "relaxed_in": "r²SCAN", "before_relaxation": {"source": "a calculated one, made by putting other elements into a structure from the Materials Project or the Crystallography Open Database and relaxing it with the learned potential PET-OMat", "space_group": "P6_3/mmc", "cell": {"a": 5.863, "c": 5.99}, "sites": [["Na", "2a", 0, 0, 0], ["Ba", "2c", "1/3", "2/3", 0.25], ["Ni", "2d", "1/3", "2/3", 0.75], ["H", "6h", 0.8235, 0.647, 0.25]]}}, "notes_on_the_results": {"notes": ["Through its 6 H, Na shares faces with 2 Na and 6 Ba, and corners with 6 Ba and 6 Ni. Through its 12 H, Ba shares faces with 6 Na, 8 Ba and 2 Ni, edges with 3 Ni, and corners with 6 Na and 6 Ba. Through its 3 H, Ni shares faces with 2 Ba, edges with 3 Ba, and corners with 6 Na.", "The formation energy is relative to bcc Na, bcc Ba, ferromagnetic fcc Ni and H₂ molecules.", "No moments survive from a start with parallel spins.", "The band gap is indirect, from M to a point near k = (0, 0, 0.38). The least direct gap lies at a point near k = (0.49, 0, 0.42). Here k is in the reciprocal axes of the conventional cell."]}, "run_times": {"relaxation_and_ground_state": ["r²SCAN single point, 2 runs (12 atoms): 10 s (7×7×7 k-mesh) and 11 s (4×4×4 k-mesh, spin-polarised) on 4 vCPUs (Intel Xeon).", "r²SCAN relaxation (12 atoms, 4×4×4 k-mesh, 7 steps): 14 s on 4 vCPUs (Intel Xeon).", "r²SCAN single point with band energies, 3 runs (12 atoms, 4×4×4 k-mesh): from 10 s (bands at 37 k-points) to 27 s (bands at 58 k-points) on 4 vCPUs (Intel Xeon), summing to 56 s.", "Together these used 6.1 vCPU-minutes."]}}